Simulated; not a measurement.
{"subject": "a clean grain boundary", "material": "Ag (fcc)", "boundary": "Σ11 (441)/(-2-25)[1-10] asymmetric tilt boundary", "method": "Plane-wave PAW DFT in our DFT code, at 0 K, without vibrations or spin–orbit coupling. The cell is a periodic bicrystal of 76 atoms, with two equivalent boundaries about 14 Å apart. r²SCAN relaxed its atoms (to 0.01 eV/Å, from a shaken start in place of the program's test for saddles) and its third vector, with the other two held at r²SCAN's bulk lattice. The boundary's energy is the bicrystal's excess over the perfect crystal, on the same k-points in the plane. The work of separation is the energy to part one boundary into two faces in the same repeat, so it has no plastic work and no larger reconstruction. The faces are as the cut leaves them, and may keep part of the boundary. r²SCAN relaxed the faces on a coarser mesh, and their energy is on the bicrystal's. The values in PBEsol and RPBE are single points on r²SCAN's structures, scaled evenly to each method's own bulk volume. The bicrystal's mesh has 72 k-points, a Gaussian smearing of 0.15 eV is extrapolated to none, and the smooth cutoff's middle is 450 eV in r²SCAN, 450 eV in PBEsol and 450 eV in RPBE. The search for lower electronic states was on for these energies.", "search": "Potentials only proposed the structures. 7,001 trials, many with annealing, varied the grains' slide and the boundary's number of atoms, in repeats of up to 2 coincidence cells. Most ran on the learned potential NEP89, and the learned potential PET-MAD ranked the best. The first two searches, which were independent, ended on the same energy. r²SCAN relaxed 6 candidates, and this is the lowest that ended soundly, or the simplest within 0.003 J/m² plus 0.7% of it. The cut is the weakest that the potential found among 57 flat and wavy ones, with the two weakest compared in r²SCAN.", "lab_check": "This sort missed its lab check, of clean boundaries in metals. The median of three of our higher-energy boundaries stood for a polycrystal. The energies were measured hot, and ours are at 0 K. Works of separation are unchecked.", "our_tests": "These are of samples from all our crystals. Of 62 boundaries searched again, about three times as long and from other seeds, 4 fell by 3 to 5% in energy and no other by over 1%. In 30, grains 1.7 times as thick changed the energy by 1.3% on average (at most 6.5%), and the excess volume by 0.03 Å (10% of its mean). Relaxing 13 again, with no symmetry and the program's own tolerances and test for saddles, left 12 within 0.5%, while one grain of the other transformed. On six, VASP's r²SCAN was within 3% of our DFT code's in the work of separation, and in the energy within 4%, or 0.003 J/m² for a twin of 0.02.", "doubts": ["Some of these results are doubtful; see the notes after them."], "geometry": {"disorientation_deg": 50.5, "lower_grain's_directions": {"x": "[1-10]", "y": "[11-8]"}, "r²SCAN_lattice_constants_A": [4.105, 4.105, 4.105], "in_series": ["the misorientation of the (113) twin, on other planes through [1-10], at 54.7° (the plane's inclination to (113))"]}, "boundary_energy_J_m2": {"r²SCAN": 0.424, "PBEsol": 0.505, "RPBE": 0.337}, "work_of_separation_J_m2": {"r²SCAN": 1.73, "PBEsol": 1.89, "RPBE": 1.0}, "agreement": "The methods agree on the sign of the boundary's energy, and span 40% of r²SCAN's value. The methods agree on the sign of the work of separation, and span 51% of r²SCAN's value.", "r²SCAN_plain_faces": {"about": "r²SCAN relaxed the perfect crystal's slab, 14 Å thick or more and in its smallest repeat, at the flat cut on this plane that the potential found weakest. Where the grains' planes differ, it's the mean of their two slabs. The work to those faces is the work of that cleaving less the boundary's energy.", "work_of_cleaving_the_perfect_crystal_J_m2": 2.11, "work_of_separation_to_those_faces_J_m2": 1.69}, "r²SCAN_form": {"about": "A bond joins atoms within 3.5 Å. An atom is disturbed if its nearest shells, of twelve or more atoms, lie, as a root mean square, over a tenth of the shortest bond from their places in either grain. A hole's radius is the distance from its middle to the nearest nucleus. Counts are for one boundary.", "excess_volume_A3_per_A2": 0.21, "repeat_in_coincidence_cells": 1, "repeat's_area_A2": 48.4, "the_boundary's_plane_is": "no mirror or glide plane", "disturbed_atoms_per_nm2": 33.1, "net_bonds_missing_per_nm2": 10.3, "bonds_cut_in_separation_per_nm2": 43.4, "shortest_distances_A": {"bicrystal": {"Ag–Ag": 2.69}, "bulk": {"Ag–Ag": 2.9}}, "roomiest_hole's_radius_A": {"bicrystal": 2.31, "bulk": 2.05}}, "r²SCAN_sites": {"about": "The 12 most disturbed of the boundary's unlike sites, and then the bulk's.", "columns": ["element", "height_over_the_boundary_A", "in_each_repeat", "bonds", "shortest_bond_A", "mean_bond_A", "voronoi_volume_A3", "bader_charge_e"], "rows": [["Ag", 0.47, 1, 11, 2.73, 2.87, 17.3, -0.02], ["Ag", -1.15, 1, 12, 2.87, 3.0, 19.2, 0.01], ["Ag", -0.9, 1, 12, 2.79, 2.9, 17.2, 0.0], ["Ag", -2.35, 1, 10, 2.69, 2.81, 17.1, -0.02], ["Ag", 1.54, 1, 11, 2.85, 2.92, 18.4, 0.0], ["Ag", 0.3, 1, 11, 2.69, 2.94, 18.8, 0.01], ["Ag", 2.72, 1, 11, 2.78, 2.83, 16.6, -0.02], ["Ag", 0.35, 1, 11, 2.74, 2.89, 17.8, 0.0], ["Ag", -1.37, 1, 11, 2.74, 2.9, 18.0, 0.0], ["Ag", -2.28, 1, 13, 2.9, 2.99, 18.2, 0.0], ["Ag", 2.94, 1, 11, 2.82, 2.97, 18.8, 0.01], ["Ag", -3.2, 1, 11, 2.76, 2.87, 17.6, -0.02], ["Ag", "bulk", null, 12, 2.9, 2.9, 17.3, 0.0]]}, "r²SCAN_structure": {"about": "The relaxed bicrystal, in Cartesian Å. One boundary lies at z = 13.79, and the other at about 3.", "cell": [[2.903, 0.0, 0.0], [0.0, 16.675, 0.0], [0.0, -3.522, 27.583]], "atoms": ["Ag 1.45 7.18 0.01", "Ag 1.45 0.09 0.09", "Ag 0.00 12.02 0.11", "Ag 1.45 9.80 1.26", "Ag 0.00 4.98 1.27", "Ag 0.00 14.70 1.53", "Ag 0.00 0.85 2.34", "Ag 0.00 7.60 2.46", "Ag 1.45 12.47 2.51", "Ag 1.45 3.20 3.05", "Ag 0.00 10.09 3.71", "Ag 1.45 15.57 3.96", "Ag 0.00 5.46 4.18", "Ag 0.00 1.41 5.02", "Ag 1.45 7.91 5.09", "Ag 1.45 12.00 5.16", "Ag 1.45 3.75 5.95", "Ag 0.00 14.19 6.01", "Ag 0.00 10.03 6.62", "Ag 1.45 -0.25 6.88", "Ag 0.00 6.19 6.96", "Ag 0.00 2.04 7.81", "Ag 1.45 12.29 7.90", "Ag 1.45 8.34 8.30", "Ag 1.45 4.38 8.70", "Ag 0.00 14.64 8.79", "Ag 0.00 10.49 9.64", "Ag 1.45 0.25 9.72", "Ag 0.00 6.64 9.98", "Ag 0.00 2.49 10.60", "Ag 1.45 12.92 10.65", "Ag 1.45 4.68 11.44", "Ag 1.45 8.76 11.51", "Ag 0.00 -1.41 11.59", "Ag 0.00 11.22 12.43", "Ag 1.45 1.10 12.64", "Ag 0.00 6.58 12.89", "Ag 1.45 13.47 13.55", "Ag 1.45 4.21 14.09", "Ag 0.00 9.08 14.14", "Ag 0.00 -0.85 14.26", "Ag 0.00 1.97 15.07", "Ag 0.00 11.70 15.33", "Ag 1.45 6.87 15.34", "Ag 0.00 4.65 16.49", "Ag 1.45 -0.09 16.51", "Ag 1.45 9.50 16.59", "Ag 0.00 14.18 16.73", "Ag 1.45 2.48 17.62", "Ag 0.00 7.26 17.79", "Ag 1.45 12.03 17.92", "Ag 0.00 0.26 18.86", "Ag 1.45 5.03 18.95", "Ag 0.00 9.81 19.09", "Ag 1.45 -2.10 19.42", "Ag 0.00 2.80 20.12", "Ag 1.45 7.56 20.27", "Ag 0.00 12.35 20.45", "Ag 1.45 0.53 21.27", "Ag 0.00 5.31 21.44", "Ag 1.45 10.09 21.58", "Ag 0.00 -1.76 22.09", "Ag 1.45 3.06 22.60", "Ag 0.00 7.84 22.75", "Ag 1.45 12.63 22.92", "Ag 0.00 0.80 23.74", "Ag 1.45 5.59 23.92", "Ag 0.00 10.35 24.07", "Ag 1.45 -1.43 24.77", "Ag 0.00 3.35 25.09", "Ag 1.45 8.13 25.23", "Ag 0.00 12.89 25.33", "Ag 1.45 1.12 26.26", "Ag 0.00 5.89 26.40", "Ag 1.45 10.67 26.57", "Ag 0.00 -1.03 27.46"]}, "notes_on_the_results": {"doubts": ["A lower candidate was set aside, since its grains had distorted to their middles or its relaxation hadn't ended.", "With all its atoms free, the cleaved cell's thin grains or its second boundary changed, and r²SCAN's work of separation was 1.62 J/m². So the half of it around that boundary was held, which can leave the work a few per cent high.", "On the final mesh the cleaved cell has a force of 0.3 eV/Å left, counting its held atoms.", "The grains are distorted even in their middles (an atom's neighbours lie up to 0.24 Å from their places), so the two boundaries interact. "]}, "run_times": ["search for the boundary's low forms, on the learned potential NEP89 (in LAMMPS) and the learned potential PET-MAD, 4 runs: 803 to 1,005 s each on 16 vCPUs (AMD EPYC, Intel Xeon).", "r²SCAN relaxation of the bulk, in our DFT code (1 atoms): 17 s on 16 vCPUs (AMD EPYC).", "r²SCAN relaxation of one form of the boundary, with single points of it and of the perfect crystal, in our DFT code, 6 runs (76 to 77 atoms): 462 to 1,039 s each on 16 vCPUs (Intel Xeon, Intel Xeon Platinum 8488C).", "r²SCAN single points of the bicrystal and the perfect crystal, in our DFT code (76 atoms): 84 s on one H100.", "search for the weakest cut, on the learned potential PET-MAD, 2 runs (76 atoms): 56 to 97 s each on 16 vCPUs (AMD EPYC, Intel Xeon).", "r²SCAN relaxation and single point of the cleaved cell, in our DFT code, 6 runs (40 to 76 atoms): 32 to 50 s each on one H100.", "PBEsol relaxation of the bulk, in our DFT code (1 atoms): 20 s on 16 vCPUs (AMD EPYC).", "PBEsol single points of the bicrystal and the perfect crystal, in our DFT code (76 atoms): 51 s on one H100.", "PBEsol single point of the cleaved cell, in our DFT code (76 atoms): 19 s on one H100.", "RPBE relaxation of the bulk, in our DFT code (1 atoms): 13 s on 16 vCPUs (AMD EPYC).", "RPBE single points of the bicrystal and the perfect crystal, in our DFT code (76 atoms): 53 s on one H100.", "RPBE single point of the cleaved cell, in our DFT code (76 atoms): 29 s on one H100.", "search for the perfect crystal's weakest flat cut, on the learned potential PET-MAD (40 atoms): 30 s on 8 vCPUs (AMD EPYC)."]}